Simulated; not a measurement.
{"formula": "KPb2YBr8", "space_group": "P2/m", "property": "orbital make-up of the electronic states", "method": {"name": "r²SCAN+rVV10, with Löwdin's projections of the states", "program": "our DFT code", "known_error": "In our tests on 61 crystals, our DFT code and VASP agreed within 0.05 eV on a centre and 1 point on a share nine times in ten, but another choice of orbitals often changes a share by 10 to 60% of itself, and typically moves a centre by 0.1 eV, or by 0.3 for an early metal's d and 0.7 for a metal's p."}, "notes": ["Our DFT code projects the states on free atoms' orbitals, made orthogonal by Löwdin's method, and our own script averages over energy, so counts and shares are approximate.", "A shell's centre is the mean energy of the middle 80% of its filled states, over all its element's atoms, and its marks are the means around their 10% and 90% points. Its count includes its share of the bonds, so a formally empty shell has one too.", "Energies are from the valence-band top, and states are counted down to −17 eV. A shell may have gaps between its marks, so its centre is a mean and needn't be a level. Weight in a distant band can pull a mark far out, and the centre too.", "The shares of the highest filled and the lowest empty state are means over any states that are degenerate with them. Those within 0.3 eV can differ, since a flatter band nearby can outweigh that state.", "The rest of the states lies in shells that aren't named, such as most elements' outer s, or in no orbital, as between the atoms. Most metals' empty p shells aren't projected on, so their neighbours' counts and shares take in part of that weight.", "The d shell of Y is wide enough to take in part of the neighbours' states, so its weight in the filled states can be too high.", "These states are calculated without spin–orbit coupling, which would split Br 4p and Pb 6p.", "The remaining notes are on the crystal's structure and ground state.", "The gap of a halide in r²SCAN+rVV10 is typically 25 to 35% too narrow, by our tests.", "With spin–orbit coupling a gap in r²SCAN+rVV10 is usually too narrow, so it needn't be nearer the real one than the gap without."], "values": {"filled_shells": {"K 3p": {"electrons_per_atom": 6.0, "centre_eV": -11.94, "lower_mark_eV": -12.0, "upper_mark_eV": -11.9}, "Pb 6s": {"electrons_per_atom": 2.0, "centre_eV": -6.39, "lower_mark_eV": -7.6, "upper_mark_eV": -0.6}, "Pb 6p": {"electrons_per_atom": 1.3, "centre_eV": null, "lower_mark_eV": null, "upper_mark_eV": -1.6}, "Y 4d": {"electrons_per_atom": 1.6, "centre_eV": null, "lower_mark_eV": null, "upper_mark_eV": -1.2}, "Br 4p": {"electrons_per_atom": 5.5, "centre_eV": -1.53, "lower_mark_eV": -2.8, "upper_mark_eV": -0.6}}, "shares_within_0.3_eV_of_the_valence_band_top_percent": {"Br 4p": 83, "Pb 6s": 15, "Y 4d": 1, "Pb 6p": 1, "the rest": 1}, "shares_within_0.3_eV_of_the_conduction_band_bottom_percent": {"Pb 6p": 61, "Y 4d": 22, "Br 4p": 7, "the rest": 10}, "shares_of_the_highest_filled_state_percent": {"Br 4p": 82, "Pb 6s": 16, "Y 4d": 1, "the rest": 1}, "shares_of_the_lowest_empty_state_percent": {"Pb 6p": 75, "Y 4d": 5, "Br 4p": 5, "the rest": 16}}, "structure": {"cell": {"a": 6.714, "b": 9.012, "c": 7.093, "beta": 90.69}, "sites": [["K", "1a", 0, 0, 0], ["Pb", "2l", 0.5, 0.2494, 0.5], ["Y", "1b", 0, 0.5, 0], ["Br", "2m", 0.2559, 0, 0.6295], ["Br", "2n", 0.2265, 0.5, 0.6674], ["Br", "4o", 0.2498, 0.2791, 0.1439]], "relaxed_in": "r²SCAN+rVV10", "starting_structure": "a calculated one from the Alexandria database"}, "ground_state": {"method": "r²SCAN+rVV10", "program": "our DFT code", "energy_above_hull_meV_per_atom": 54, "magnetic_order": "none"}, "notes_on_the_results": {"notes": ["Part of Pb 6p lies far down, among the s bands, which pull its lower mark down to −13.8 eV, and can pull its centre too, which comes out at −3.68 eV, so neither is given as a value.", "Part of Y 4d lies far down, among the s bands, which pull its lower mark down to −13.2 eV, and can pull its centre too, which comes out at −3.13 eV, so neither is given as a value.", "The highest energy at which K 3p holds most of the states is −11.87 eV, and the next band begins 4.65 eV above that."]}, "run_times": {"this_property": ["Our DFT code, r²SCAN+rVV10 single point with density of states (12 atoms, 48 k-points, 432-point k-mesh for the density of states): 17 s on 16 vCPUs (AMD EPYC)."]}}